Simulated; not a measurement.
{"formula": "Hf2Ni12P7", "space_group": "P-6", "property": "pair of antisites", "of": {"defect": "Hf and Ni on each other's sites", "charge": 0}, "method": {"name": "r²SCAN supercell, relaxed in a fixed cell", "program": "dft", "known_error": "It wasn't checked against measurement; in our tests larger cells changed it by up to 0.52 eV, and may change it by more where the two atoms aren't neighbours or leave their sites."}, "notes": ["Two nearby atoms of unlike elements, from among Hf and Ni, were exchanged in a supercell of 63 atoms that repeats every 9.6 Å, and all atoms were relaxed in the fixed cell.", "An element's sites are numbered in the order in which the structure lists them.", "The values leave out spin–orbit coupling."], "values": {"energy_to_exchange_two_nearby_atoms_eV": 1.75}, "structure": {"cell": {"a": 8.929, "c": 3.55}, "sites": [["Hf", "1a", 0, 0, 0], ["Hf", "1d", "1/3", "2/3", 0.5], ["Ni", "3j", 0.1018, 0.3966, 0], ["Ni", "3j", 0.3896, 0.2139, 0], ["Ni", "3k", 0.0543, 0.7704, 0.5], ["Ni", "3k", 0.5385, 0.1134, 0.5], ["P", "1e", "2/3", "1/3", 0], ["P", "3j", 0.0798, 0.6272, 0], ["P", "3k", 0.2555, 0.0426, 0.5]], "relaxed_in": "r²SCAN", "starting_structure": "a calculated one from the Materials Cloud three-dimensional crystals database, as copied in the data set Massive Atomic Diversity"}, "ground_state": {"method": "r²SCAN", "program": "dft", "energy_above_hull_meV_per_atom": 0, "magnetic_order": "none"}, "notes_on_the_results": {"notes": ["The cheapest pair is Hf2–Ni4 (3.46 Å), whose exchange takes 1.75 eV.", "The mean distance to the atoms that were nearest to each site goes from 2.86 to 2.98 Å with Ni on Hf2's site (9 Ni and 6 P, which end at 2.23 to 3.54 Å) and from 2.44 to 2.56 Å with Hf on Ni4's site (5 P). Those atoms are each site's nearest before the swap, and needn't be so afterwards. The distances that shorten by 0.4 Å or more, to under 3.6 Å, are 1 Hf–Ni from 3.55 to 2.67 Å and 3 Ni–P from 2.76 to 2.24 Å. One Ni atom moves by 0.9 Å.", "A learned potential (PET-OMat) gave DFT its first guesses. It also pushed the atoms around this pair to look for other minima, and the lowest that it reached in that way led DFT to the form that counts. Also relaxed: Hf1–Ni2 (3.02 Å) from a pushed guess, at the same energy; Hf1–Ni4 (4.74 Å) from its first guess, 0.10 eV higher; Hf2–Ni4 (3.46 Å) from its first guess, 0.12 eV higher; Hf1–Ni2 (3.02 Å) from its first guess, 0.14 eV higher; Hf1–Ni4 (5.03 Å) from a pushed guess, 0.15 eV higher; Hf1–Ni4 (4.74 Å) from a pushed guess, 0.15 eV higher; Hf1–Ni4 (5.03 Å) from its first guess, 0.43 eV higher. Part of that comparison is only on the relaxation's coarser k-points. Further pairs were relaxed only with that potential, which puts Hf2–Ni2 (4.67 Å), another Hf2–Ni2 (4.67 Å), Hf2–Ni1 (2.87 Å) and 3 more higher, though it can misrank them."]}, "run_times": {"this_property": ["The learned potential PET-OMat, relaxations of a supercell with an antisite pair (63 atoms, 10 defect positions): 1.7 min on 16 vCPUs (AMD EPYC).", "r²SCAN relaxation in a fixed cell, 9 runs (63 atoms, 3×3×3 k-mesh): from 75 s to 2.0 min (both of those: 5 steps) on 16 vCPUs (AMD EPYC), summing to 15 min.", "r²SCAN single point, 23 runs: from 45 s (21 atoms, 648 k-points) to 6.9 min (63 atoms, 6×6×6 k-mesh) on 16 vCPUs (AMD EPYC), summing to 78 min.", "r²SCAN single point (21 atoms, 81 k-points): 23 s on 4 vCPUs (AMD EPYC).", "Together these used 25 vCPU-hours.", "Its runs, timed or not, include those on the perfect crystal."]}}